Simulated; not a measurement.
{"formula": "Ba6As2SeS", "space_group": "P2_1/c", "property": "magnetic ground state among collinear orders", "method": {"name": "r²SCAN+rVV10", "program": "dft", "known_error": "On insulators without a U in our tests, it told rightly whether a magnet has a net moment or is an antiferromagnet in 124 of 135, missed measured ordered moments by 0.4 μB on average, and gave an order to 9 of 22 that really have none. Its competing phases and elements may have used any of our builds. Put on one zero, their energies agreed within 0.13 meV per atom in nine of ten, but about one magnetic run in fifty ended in another state."}, "notes": ["The moments are spins alone, and a site's is that within a sphere whose radius is about 0.4 of its atom's shortest bond.", "A label such as Ba1 counts that element's sites, in the structure's order."], "caution": "Some of these results are doubtful; see the notes after them.", "structure": {"cell": {"a": 7.647, "b": 8.791, "c": 13.792, "beta": 122.96}, "sites": [["Ba", "4e", 0.0996, 0.0493, 0.2543], ["Ba", "4e", 0.2563, 0.6832, 0.0816], ["Ba", "4e", 0.4136, 0.1892, 0.0792], ["As", "4e", 0.3135, 0.113, 0.7523], ["Se", "2a", 0, 0, 0], ["S", "2d", 0.5, 0, 0.5]], "relaxed_in": "r²SCAN+rVV10", "starting_structure": "a calculated one from the Alexandria database"}, "values": {"magnetic_order": "antiferromagnetic", "kind_of_order_is_decided_in_this_method": true, "net_moment_μB_per_formula_unit": 0.0, "site_moments_μB": {"Ba1": [0.08, -0.08], "Ba2": [0.03, -0.03]}, "list_of_orders": [{"order": "the ground state's order", "energy_meV_per_magnetic_atom": -17.2}, {"order": "parallel spins", "energy_meV_per_magnetic_atom": 0}, {"order": "no moments", "energy_meV_per_magnetic_atom": 131}]}, "ground_state": {"method": "r²SCAN+rVV10", "program": "dft", "energy_above_hull_meV_per_atom": 90}, "notes_on_the_results": {"notes": ["By their coarse meshes of k-points, the list's energies can be several meV off.", "Spins are parallel out to 4.63 Å, and opposed in all of the Ba1–Ba1 pairs at 6.25 Å and in none at 6.37 Å. The spins form (100) layers 1.3 to 5.1 Å apart, two up and two down.", "This is the lowest state found from seven collinear starts. The list's distances and energies, per magnetic atom, are from rougher runs with fewer k-points, on the structure relaxed from parallel spins. With the two compared states relaxed and with the full k-points, this state lies 17.5 meV per magnetic atom below parallel spins. Most of the moment lies outside the spheres of the atoms that count as magnetic, so these energies aren't couplings between those atoms' spins. The atoms that count as magnetic here are 1/3 of the Ba.", "In r²SCAN+rVV10, a gap as narrow as this crystal's is often half the real one, or less."]}}